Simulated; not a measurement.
{"formula": "Li2Se", "space_group": "Fm-3m", "property": "relaxed structure and ground state", "method": {"name": "r²SCAN", "program": "VASP 6.6.1", "in_general": "The crystal is relaxed with density functional theory in VASP, a plane-wave PAW code, using r²SCAN, a meta-GGA functional, with spin. DFT starts from a learned potential's guess (PET-MAD or PET-OMat) where that lies near the starting structure, and from the starting structure too where the guess goes far. A few collinear magnetic orders are tried wherever a moment survives, and the relaxation keeps the starting symmetry unless such an order lowers it. All this is at 0 K, for perfectly ordered crystals, without zero-point energy, spin–orbit coupling, a Hubbard U or long-range dispersion forces. VASP gives the energies, forces and stresses, and our own optimiser moves the atoms and the cell, with the stress corrected for the finite cutoff."}, "values": {"volume_Å3_per_atom": 17.87, "density_g_per_cm3": 2.88, "formation_energy_eV_per_atom": -1.43, "cohesive_energy_eV_per_atom": 3.33, "band_gap_eV": 3.48, "least_direct_gap_eV": 4.08, "magnetic_order": "none"}, "structure": {"cell": {"a": 5.986}, "sites": [["Li", "8c", 0.25, 0.25, 0.25], ["Se", "4a", 0, 0, 0]], "relaxed_in": "r²SCAN", "starting_structure": "a measured one from the Crystallography Open Database", "before_relaxation": {"space_group": "Fm-3m", "cell": {"a": 6.005}, "sites": [["Li", "8c", 0.25, 0.25, 0.25], ["Se", "4a", 0, 0, 0]]}}, "measured": ["Measured at an unlisted temperature: a = 6.005 Å (Zintl et al., Zeitschrift für Elektrochemie und angewandte physikalische Chemie 40, 588, 1934; COD 1011373). Cells that old were often given in kX units, and so may be 0.2% too short. The relaxed volume is 0.9% smaller."], "notes_on_the_results": {"notes": ["Relaxed Li₂Se: space group Fm-3m, 3 atoms in the primitive cell, 17.87 Å³ per atom, 2.88 g/cm³", "Neighbours: Li has 4 Se at 2.59 Å [LiSe₄ tetrahedron]. Se has 8 Li at 2.59 Å [SeLi₈ cube]. The shortest Li–Li distance is 2.99 Å.", "Formation energy: −1.430 eV per atom, from bcc Li (space group Im-3m) and trigonal Se (space group P3_121).", "Cohesive energy: 3.33 eV per atom, from free atoms. The elements' own are Li 1.58, Se 2.53. These all leave out spin–orbit coupling, which usually lowers a free atom's energy more than a bound one's, and so would probably lower the crystal's cohesive energy by up to about 0.04 eV per atom.", "Magnetism: no moments survive from a start with parallel spins.", "Band gap (r²SCAN): 3.48 eV, indirect, from Γ to X. The least direct gap is 4.08 eV, at Γ."]}, "run_times": {"this_calculation": ["VASP, r²SCAN single point, 2 runs (3 atoms): 24 s (5×5×5 k-mesh, spin-polarised, light settings) and 25 s (7×7×7 k-mesh) on 4 vCPUs (Intel Xeon).", "The learned potential PET-OMat, finite-difference Hessian to precondition DFT's relaxation (3 atoms): 13 s on 4 vCPUs (AMD EPYC).", "VASP, r²SCAN relaxation (3 atoms, 5×5×5 k-mesh, 3 steps): 58 s on 4 vCPUs (Intel Xeon).", "VASP, r²SCAN single point with band energies (3 atoms, 6×6×6 k-mesh, bands at 52 k-points): 38 s on 4 vCPUs (Intel Xeon).", "Together these used 11 vCPU-minutes."]}}